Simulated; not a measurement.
{"formula": "Sr3La3ScSe8", "space_group": "R-3m", "property": "plasma frequency and Fermi velocity", "method": {"name": "r²SCAN+rVV10", "program": "The DFT code and BoltzTraP2 26.3.1", "known_error": "In our tests on 28 metals, its plasma frequencies missed the measured ones by 13% in the median and were mostly too high, most of all in the magnets Fe and FeSn, at 1.7 and 2.6 times the measured."}, "notes": ["BoltzTraP2 interpolated the bands from 146 irreducible k-points. The sums over the Fermi surface are at 300 K, without spin–orbit coupling. The plasma frequency is Drude's, unscreened. All electrons are taken to have one mean free path λ, which isn't calculated. Correlations that make electrons heavier are left out."], "values": {"plasma_frequency_eV": 2.72, "rms_fermi_velocity_1e5_m_per_s": 5.12, "resistivity_times_mean_free_path_1e-16_ohm_m2": 34.5, "lowest_plasma_frequency_eV": 2.63, "highest_plasma_frequency_eV": 2.76, "resistivity_times_mean_free_path_along_best_axis_1e-16_ohm_m2": 34.0, "resistivity_times_mean_free_path_along_worst_axis_1e-16_ohm_m2": 35.4}, "structure": {"cell": {"a": 8.529, "c": 21.434}, "sites": [["Sr", "9d", 0.5, 0, 0.5], ["La", "9e", 0.5, 0, 0], ["Sc", "3a", 0, 0, 0], ["Se", "6c", 0, 0, 0.2508], ["Se", "18h", 0.1548, 0.8452, 0.0753]], "relaxed_in": "r²SCAN+rVV10", "starting_structure": "a calculated one from the Alexandria database"}, "ground_state": {"method": "r²SCAN+rVV10", "program": "dft", "energy_above_hull_meV_per_atom": 68, "magnetic_order": "none"}, "notes_on_the_results": {"notes": ["The plasma frequency is 2.76 eV in the ab plane and 2.63 along c, with a root mean square of 2.72. On their own k-mesh, these sums have 0.32 states per eV and atom at the Fermi level.", "The resistivity times λ is 34.0 × 10⁻¹⁶ Ω m² in the ab plane and 35.4 along c, with a harmonic mean of 34.5.", "The remaining notes are on the crystal's structure and ground state.", "The ground state's Fermi level lies about 0.7 eV above a gap of about 1.8 eV, with 2 electrons between them for every 15 atoms."]}, "run_times": {"this_property": ["r²SCAN+rVV10 single point with band energies, 5 runs (15 atoms, 5×5×5 k-mesh): from 12 s (bands at 32 k-points) to 3.3 min (bands at 320 k-points) on 16 vCPUs, summing to 4.8 min.", "BoltzTraP2, band interpolation and Boltzmann transport, 3 runs (15 atoms, 4 bands): from 2 s (32 irreducible k-points) to 3 s (146 irreducible k-points) on 4 vCPUs (AMD EPYC), summing to 7 s.", "Together these used 77 vCPU-minutes."]}}